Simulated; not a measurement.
{"formula": "CsCl", "space_group": "Pm-3m", "property": "sound speeds, the Debye temperature, and rough estimates of the thermal conductivity", "method": {"name": "Christoffel's equation for sound, starting from the crystal as relaxed in r²SCAN", "program": "VASP 6.6.1", "run_in": "r²SCAN", "by_quantity": ["Debye temperature, longitudinal speed of sound, transverse speed of sound: r²SCAN, from the elastic constants"], "in_general": "The elastic constants, from strained cells in the ground state's own method, give the speeds and the Debye temperature. Cahill's model gives the conductivity of a glass, and Slack's formula a rough one for the crystal, with no scattering calculated and the anharmonicity guessed from Poisson's ratio. In our test on 51 measured crystals, with r²SCAN's elastic constants, Slack's was typically off by a factor of 2.6, either way. The ground state's own program gives the stresses. Our own scripts fit the elastic constants to them, and apply the published formulas."}, "structure": {"cell": {"a": 4.14}, "sites": [["Cs", "1a", 0, 0, 0], ["Cl", "1b", 0.5, 0.5, 0.5]], "relaxed_in": "r²SCAN", "starting_structure": "a measured one from the Crystallography Open Database"}, "values": {"longitudinal_sound_speed_of_a_polycrystal_in_km/s": 2.89, "shear_sound_speed_of_a_polycrystal_in_km/s": 1.66, "Debye_mean_of_the_sound_speeds_in_km/s": 1.84, "highest_sound_speed_in_any_direction_in_km/s": 3.07, "lowest_sound_speed_in_any_direction_in_km/s": 1.53, "acoustic_impedance_of_a_polycrystal_in_MRayl": 11.4, "Debye_temperature_from_the_elastic_constants_in_K": 167, "least_lattice_thermal_conductivity_at_300_K_by_Cahill's_model_in_W/(m_K)": 0.31, "lattice_thermal_conductivity_at_300_K_by_Slack's_formula_in_W/(m_K)": 3.8}, "notes_on_the_results": {"notes": ["Sound, from the elastic constants by VASP's r²SCAN: in a polycrystal 2.89 km/s lengthwise and 1.66 in shear, from a bulk modulus of 18.4 GPa, a shear modulus of 10.9 GPa and a density of 3.94 g/cm³. Its acoustic impedance is 11.4 MRayl.", "The three waves' speeds in km/s are 3.07, 1.53 and 1.53 along a. Over all directions they range from 1.53 to 3.07.", "Debye temperature: 167 K, from a mean speed of 1.84 km/s, which is over the single crystal's directions and weights the slowest waves most.", "Cahill's model gives 0.31 W/(m K) at 300 K for the conductivity that its lattice would have as a glass, which is roughly the least that it could have.", "Slack's formula gives 3.8 W/(m K) at 300 K, for 2 atoms in the primitive cell and a Grüneisen parameter of 1.51, which is only guessed from Poisson's ratio, 0.25. No scattering of phonons was calculated."]}, "run_times": {"this_calculation": ["The learned potential PET-OMat, finite-difference Hessian to precondition DFT's relaxation, 2 runs (2 atoms): 1 s each on 4 vCPUs (AMD EPYC).", "VASP, r²SCAN relaxation in a fixed cell for the elastic constants, 2 runs (2 atoms, 256 k-points, 1 step): 33 s each on 4 vCPUs (AMD EPYC).", "Together these used 4.5 vCPU-minutes."]}}